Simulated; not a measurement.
{"formula": "BaS2O7", "space_group": "P-1", "property": "point defect", "of": {"defect": "Ba vacancy", "site_is_one_of": [["Ba", "1a", 0, 0, 0], ["Ba", "1h", 0.5, 0.5, 0.5]]}, "method": {"name": "HSE06 supercell at one k-point, with the atoms held where r²SCAN left them after a search in PBEsol, and corrected for its size", "program": "VASP 6.6.1, with our DFT code for the band gap and the permittivities, and pydefect 0.10.1 for the correction", "known_error": "This sort of defect wasn't checked systematically, but donors' levels deeper than 0.1 eV were 0.3 eV from measured ones on average, and anion vacancies' 0.5 eV; it binds localised holes less deeply than our study in r²SCAN, by up to 2 eV in the widest gaps."}, "notes": ["Charges from +2 to −2 were calculated, in a supercell of 60 atoms whose images lie 10.8 Å apart. There, at one mean-value k-point, away from Γ, VASP relaxed 31 defect structures with PBEsol, and then, with r²SCAN, the best at each charge that the defect held. A relaxation stops, often at its first step in the second functional, once it is predicted to gain under 4 meV more in the first or 8 meV in the second, and that gain is counted. One that runs out of steps may have up to 50 meV left. The size correction (after Kumagai and Oba) uses a static permittivity of 4.4 to 7.7 by axis.", "The remaining notes are on the crystal's structure and ground state.", "The gap in r²SCAN is typically 20 to 30% too narrow, by our tests."], "caution": "Some of these results are doubtful; see the notes after them.", "values": {"host_band_gap_eV": 7.02, "stable_charges": [0, -1, -2], "further_charges_may_be_stable": true, "transition_levels": [{"charges": "0/-1", "above_valence_band_eV": null, "below_conduction_band_eV": null}, {"charges": "-1/-2", "above_valence_band_eV": 1.6, "below_conduction_band_eV": 5.42}]}, "structure": {"cell": {"a": 5.202, "b": 8.038, "c": 10.257, "alpha": 99.65, "beta": 103.44, "gamma": 108.95}, "sites": [["Ba", "1a", 0, 0, 0], ["Ba", "1h", 0.5, 0.5, 0.5], ["S", "2i", -0.007, 0.6942, 0.2783], ["S", "2i", 0.1703, 0.6917, 0.7803], ["O", "2i", 0.0018, 0.8039, 0.18], ["O", "2i", 0.195, 0.2939, 0.6408], ["O", "2i", -0.1075, 0.7036, 0.7744], ["O", "2i", 0.1736, 0.5161, 0.8345], ["O", "2i", 0.2658, 0.6976, 0.3536], ["O", "2i", 0.2116, 0.6646, 0.6448], ["O", "2i", 0.3993, 0.8399, 0.8903]], "relaxed_in": "r²SCAN", "starting_structure": "a guess, made by putting other elements into another crystal's structure, and relaxing or resizing it with learned potentials"}, "ground_state": {"method": "r²SCAN", "program": "our DFT code", "energy_above_hull_meV_per_atom": 14, "magnetic_order": "none"}, "notes_on_the_results": {"notes": ["From another starting structure this defect rearranged the whole cell, so a lower form exists, its energies are upper limits, and its levels may be wrong.", "VASP then ran HSE06 on two of the defect's structures and on the perfect cell, with the atoms held. Those are the states that were stable in r²SCAN or might become so, and the hybrid hasn't tested any other charge. The valence-band top is the perfect cell's highest level, moved by r²SCAN's step from its k-point to the true top, and the gap of 7.0 eV is HSE06's by our DFT code.", "As the Fermi level rises through the gap, the defect's charge goes from 0 to −1, then −2. (0/−1) isn't settled: at a charge of 0, a further hole may well be held like the one before it, but this method can't show by how much. (−1/−2) lies 1.60 eV above the valence-band top and 5.42 eV below the conduction-band bottom. It isn't known whether the defect can turn positive.", "Counting from the valence-band top, the study from r²SCAN's energies, in the same gap, has (0/−1) not settled; (−1/−2) at 3.17 eV. That study's energy at a charge of −1 isn't plain r²SCAN's, whose self-interaction tends to spread a carrier. The trapped hole's energy is taken from its orbital, as calculated in the same structure without that carrier.", "At a charge of −2, its 8 nearest O (at first 2.73 to 2.90 Å away) move about 0.15 Å outwards. At a charge of −1, with one unpaired electron and 89% of the atoms' spin on two O, its 8 nearest O (at first 2.73 to 2.90 Å away) move by up to 0.7 Å outwards and 0.1 Å inwards.", "At a charge of −1, HSE06 leaves a force of 0.9 eV/Å, net of any in the perfect cell, on an atom, so that state might gain up to some tenths of an eV by relaxing. With self-interaction taken out, the study in r²SCAN traps a hole 3.17 eV from the valence-band top, at a charge of −1. Methods can differ by half an eV or more on such a carrier, even on one structure.", "At a charge of +2 and 0 at least one starting structure didn't settle, or rearranged the whole cell, and is left out. It didn't settle on every site, so a lower one may have been missed. At a charge of 0 or above, the vacancy's holes can bond the anions around it in many ways. So further starting structures brought those anions together, or moved one towards the empty site. The most promising new structures, if any, were also relaxed in r²SCAN, and count where it finds them clearly lower. A still lower one isn't ruled out.", "HSE06 often makes so wide a gap too narrow, by a few tenths of an eV or, in the widest, by over 2 eV, so levels may lie further from one edge or both than is given, and one just inside the true gap may be missed.", "The remaining notes are on the crystal's structure and ground state.", "The crystal's relaxation moved far from the starting structure."]}, "run_times": {"this_property": ["Our DFT code, r²SCAN single point (20 atoms, 30 k-points): 9 s on 4 vCPUs (AMD EPYC).", "Our DFT code, HSE06 single point with band energies (20 atoms, 18 k-points, bands at 3 k-points): 2.8 min on 16 vCPUs (Intel Xeon).", "Our DFT code, r²SCAN single point with band energies (20 atoms, 64 k-points, bands at 4 k-points): 19 s on 16 vCPUs (Intel Xeon).", "Our DFT code, r²SCAN DFPT Γ-point phonons, permittivity and Born charges with their ground state (20 atoms, 30 k-points, further k-points of its own for the field's response): 65 s on 16 vCPUs (AMD EPYC).", "pydefect, finite-size charge corrections, 31 runs: 1 to 4 s each on 4 vCPUs, summing to 75 s.", "Its runs, timed or not, include those on the perfect crystal, and the semilocal search for the defect's structures."]}}